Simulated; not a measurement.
{"formula": "LaYZn2As2O2", "space_group": "P4mm", "property": "point defect", "of": {"defect": "N on O's site"}, "method": {"name": "DD-RSH-CAM supercell at one k-point, with the atoms held where r²SCAN left them after a search in PBEsol, and corrected for its size", "program": "VASP 6.6.1, with our DFT code for the band gap and the permittivities, and pydefect 0.10.1 for the correction", "known_error": "Four deep acceptors' levels were 0.4 to 1.2 eV deeper than measured."}, "notes": ["Charges from +1 to −1 were calculated, in a supercell of 64 atoms whose images lie 11.4 Å apart. There, at one mean-value k-point, away from Γ, VASP relaxed nine defect structures with PBEsol, and then, with r²SCAN, the best at each charge that the defect held. A relaxation stops, often at its first step in the second functional, once it is predicted to gain under 4 meV more in the first or 8 meV in the second, and that gain is counted. One that runs out of steps may have up to 50 meV left. The size correction (after Kumagai and Oba) uses a static permittivity of 19 to 28 by axis.", "Only the nearest neighbours are listed, so longer bonds may be left out.", "The remaining notes are on the crystal's structure and ground state.", "The gap in r²SCAN is typically 20 to 30% too narrow, by our tests."], "caution": "Some of these results are doubtful; see the notes after them.", "values": {"host_band_gap_eV": 1.78, "stable_charges": [0, -1], "transition_levels": [{"charges": "0/-1", "above_valence_band_eV": 0.01, "below_conduction_band_eV": 1.77, "kind": "shallow acceptor"}]}, "structure": {"cell": {"a": 4.014, "c": 9.005}, "sites": [["La", "1a", 0, 0, 0], ["Y", "1b", 0.5, 0.5, 0.2555], ["Zn", "2c", 0.5, 0, 0.6294], ["As", "1a", 0, 0, 0.456], ["As", "1b", 0.5, 0.5, 0.8042], ["O", "2c", 0.5, 0, 0.1415]], "relaxed_in": "r²SCAN", "starting_structure": "a calculated one from the Open Quantum Materials Database"}, "ground_state": {"method": "r²SCAN", "program": "our DFT code", "energy_above_hull_meV_per_atom": 10, "magnetic_order": "none"}, "notes_on_the_results": {"notes": ["VASP then ran DD-RSH-CAM on two of the defect's structures and on the perfect cell, with the atoms held. Those are the states that were stable in r²SCAN or might become so, and the hybrid hasn't tested any other charge. The valence-band top is the perfect cell's highest level, moved by r²SCAN's step from its k-point to the true top, and the gap of 1.8 eV is DD-RSH-CAM's by our DFT code. DD-RSH-CAM's share of exact exchange falls from 100% at short range to 11% at long range, which is the inverse of the crystal's electronic permittivity, and is half way between at 0.4 Å.", "As the Fermi level rises through the gap, the defect's charge goes from 0 to −1. (0/−1) is shallow: no deeper state of its hole was found, and a hydrogen-like model with a calculated band mass of 0.63 free-electron masses binds it by roughly 0.014 eV. No positive state was found to be stable in the gap.", "Counting from the valence-band top, the study from r²SCAN's energies, in HSE06's gap of 1.6 eV, has (0/−1) shallow, about 0.014 eV from the valence-band top by a hydrogen-like model.", "At a charge of −1, it has 2 Y at 2.21 Å and 2 La at 2.31 Å, where O had 2 Y at 2.25 Å and 2 La at 2.38 Å.", "In DD-RSH-CAM some of the charge is in a band at a charge of 0, so that state is left out.", "These further numbers aren't settled. A state at a charge of 0 isn't counted, since some of the charge is in a band. If it is counted, then by DD-RSH-CAM's own states, at 0 and −1, (0/−1) lies 0.24 eV above the valence-band top. The energy of so spread a hole depends on the cell. At its one k-point, the perfect crystal's highest filled level lies 0.10 eV below the valence-band top, and the hole gains up to 0.20 eV by exchange with itself.", "A shallow level's depth isn't the hybrid's own, since the model takes its mass and permittivity from the study in r²SCAN. In our tests on nine oxides of Zn, Cd or main-group metals, DD-RSH-CAM's gap was always wider than the measured one, by 0.7 eV on average. So this gap may be too wide, and levels may lie nearer one edge or both than is given."]}, "run_times": {"this_property": ["Our DFT code, r²SCAN DFPT permittivity and Born charges with their ground state (8 atoms, 144 k-points, 486-point k-mesh for the density and further k-points of its own for the field's response): 63 s on 16 vCPUs (AMD EPYC).", "Our DFT code, RPA@r²SCAN dielectric matrix at one q-point with its ground state (8 atoms, 4 k-points, 1,302 empty bands, 150 eV screening cutoff): 29 s on 16 vCPUs (Intel Xeon).", "Our DFT code, DD-RSH-CAM single point (8 atoms, 147 k-points): 67 s on 16 vCPUs (Intel Xeon).", "Our DFT code, DD-RSH-CAM's screened stand-in single point with band energies (8 atoms, 147 k-points, bands at 1 k-point): 1.9 min on 16 vCPUs (Intel Xeon).", "Our DFT code, r²SCAN single point (8 atoms, 64 k-points): 22 s on 4 vCPUs (Intel Xeon).", "Our DFT code, HSE06 single point with band energies (8 atoms, 147 k-points, bands at 1 k-point): 1.8 min on 16 vCPUs (Intel Xeon).", "Our DFT code, r²SCAN single point with band energies (8 atoms, 128 k-points, bands at 4 k-points): 14 s on 4 vCPUs (Intel Xeon).", "Our DFT code, r²SCAN DFPT Γ-point phonons, permittivity and Born charges with their ground state (8 atoms, 144 k-points, 486-point k-mesh for the density and further k-points of its own for the field's response): 90 s on 16 vCPUs (Intel Xeon).", "pydefect, finite-size charge corrections, 9 runs: 1 to 3 s each on 4 vCPUs, summing to 19 s.", "Its runs, timed or not, include those on the perfect crystal, and the semilocal search for the defect's structures."]}}